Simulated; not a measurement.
{"formula": "MgZnV2O6", "space_group": "Cm", "property": "band gap", "method": {"name": "HSE06, without phonons or spin–orbit coupling", "program": "dft", "known_error": "In our tests on seven magnetic oxides of Ti or V, HSE06's gap was 0.9 to 2.2 eV wider than the measured one."}, "notes": ["The least direct gap is taken within one spin.", "HSE06's band edges were sought on its k-mesh, at points where the ground state's bands lie at or near their edges, and where its own levels pointed to a narrower gap. So a place that symmetry doesn't fix is usually taken from those bands, and is only rough.", "Excitations within a partly filled d shell can absorb light far below this gap.", "Coordinates of k are in the reciprocal axes of the conventional cell.", "The remaining notes are on the crystal's structure and ground state.", "r²SCAN+U can choose the wrong magnetic order, or give one to a crystal that really has none.", "A U can give moments to a compound with one d electron that really has none, as it does the metal SrVO₃, and VO₂, whose ions really pair."], "caution": "The crystal's structure or ground state is in some doubt; see the notes after the results.", "structure": {"cell": {"a": 10.297, "b": 3.754, "c": 6.925, "beta": 78.47}, "sites": [["Mg", "2a", 0, 0, 0], ["Zn", "2a", 0.2764, 0, 0.2354], ["V", "2a", 0.347, 0, 0.7743], ["V", "2a", 0.9417, 0, 0.4388], ["O", "2a", 0.0836, 0, 0.2645], ["O", "2a", 0.1847, 0, 0.8449], ["O", "2a", 0.4297, 0, 0.9944], ["O", "2a", 0.4027, 0, 0.4931], ["O", "2a", 0.8164, 0, 0.2846], ["O", "2a", 0.9097, 0, 0.7279]], "relaxed_in": "r²SCAN+U (U = 1 eV on V)", "starting_structure": "a calculated one from the Materials Project"}, "values": {"band_gap_eV": 3.18, "gap_type": "indirect", "valence_top_at": "near k = (0.04, 0.5, 0.5)", "conduction_bottom_at": "near k = (0.94, 0.33, 0.5)", "least_direct_gap_eV": 3.25, "least_direct_gap_at": "near k = (0.04, 0.5, 0.5)", "sizes_of_the_largest_moments_within_atomic_spheres_μB": {"V": 0.74}}, "ground_state": {"method": "r²SCAN+U", "program": "dft", "energy_above_hull_meV_per_atom": 59, "band_gap_eV": 1.53, "magnetic_order": "ferromagnetic", "kind_of_order_is_decided_in_this_method": false}, "notes_on_the_results": {"notes": ["At their nearest, the two edges' k-points lie 0.29 Å⁻¹ apart.", "Both edges belong to the majority spin.", "The remaining notes are on the crystal's structure and ground state.", "The crystal's relaxation moved far from the starting structure.", "Learned potentials relaxed some other structures of this formula and put them higher, and DFT didn't calculate them, so one may still be lower.", "The magnetic order is undecided, since the lowest states are too close to rank with confidence."]}, "run_times": {"this_property": ["HSE06 single point with band energies (10 atoms, 60 k-points, bands at 6 k-points, spin-polarised): 29 s on 16 vCPUs (AMD EPYC)."]}}